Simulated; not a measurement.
{"formula": "UReC2", "space_group": "Pnma", "property": "plasma frequency and Fermi velocity", "method": {"name": "r²SCAN", "program": "The DFT code and BoltzTraP2 26.3.1", "known_error": "In our tests on 28 metals, its plasma frequencies missed the measured ones by 13% in the median and were mostly too high, most of all in the magnets Fe and FeSn, at 1.7 and 2.6 times the measured."}, "notes": ["BoltzTraP2 interpolated the bands from 462 irreducible k-points. The sums over the Fermi surface are at 300 K, without spin–orbit coupling. The plasma frequency is Drude's, unscreened. All electrons are taken to have one mean free path λ, which isn't calculated. Correlations that make electrons heavier are left out.", "In reality an actinide's 5f bands are much changed by spin–orbit coupling and by correlation, which are left out, so these figures are only a rough guide wherever those bands reach the Fermi level.", "These are the figures of the magnetic order that is given, and can change much with that order.", "The remaining notes are on the crystal's structure and ground state.", "A partly filled 5f shell has several states in r²SCAN, and a calculation can end in one that is up to 0.1 eV per atom above the lowest, with another gap and another ranking of the magnetic orders. In our tests, r²SCAN's volumes for metals with moments on uranium ran from 4% too small to 7% too large. In our tests against measurement, r²SCAN bound uranium's carbides too weakly, by 0.05 to 0.3 eV per atom, and most where they have least carbon.", "DFT can miss strong correlation in the 5f bands of uranium, so the real states at the Fermi level may be quite different.", "r²SCAN can give a metal moments that are too large, or that the real one lacks, and can choose the wrong order."], "caution": "The crystal's structure or ground state is in some doubt; see the notes after the results.", "values": {"plasma_frequency_eV": 1.89, "rms_fermi_velocity_1e5_m_per_s": 1.92, "resistivity_times_mean_free_path_1e-16_ohm_m2": 30.5, "lowest_plasma_frequency_eV": 1.73, "highest_plasma_frequency_eV": 2.03, "resistivity_times_mean_free_path_along_best_axis_1e-16_ohm_m2": 27.9, "resistivity_times_mean_free_path_along_worst_axis_1e-16_ohm_m2": 37.5, "spin_polarisation_of_current_percent": 4}, "structure": {"cell": {"a": 5.629, "b": 3.189, "c": 10.992}, "sites": [["U", "4c", 0.0812, 0.25, 0.1411], ["Re", "4c", 0.4244, 0.25, 0.8957], ["C", "4c", 0.164, 0.25, 0.7571], ["C", "4c", 0.2411, 0.25, 0.4922]], "relaxed_in": "r²SCAN", "starting_structure": "a calculated one from the Materials Project"}, "ground_state": {"method": "r²SCAN", "program": "dft", "energy_above_hull_meV_per_atom": 0, "magnetic_order": "ferromagnetic"}, "notes_on_the_results": {"notes": ["The plasma frequency is 2.03 eV along c, 1.90 along a and 1.73 along b, with a root mean square of 1.89.", "The resistivity times λ is 27.9 × 10⁻¹⁶ Ω m² along c, 28.0 along a and 37.5 along b, with a harmonic mean of 30.5.", "The mean plasma frequency is 1.36 eV for the majority spin and 1.31 eV for the minority spin, which add in squares. In these sums the two spins have 0.39 and 0.07 states per eV and atom, with root-mean-square velocities of 1.50 and 3.41 × 10⁵ m/s. With one relaxation time, the current's spin polarisation is 4%, in favour of the majority spin.", "The remaining notes are on the crystal's structure and ground state.", "The ground state's moments on uranium are the spins alone, without the orbital moments that spin–orbit coupling brings. The real moments on uranium, and their order, may be quite different, and in many such metals they vanish."]}, "run_times": {"this_property": ["r²SCAN single point with band energies, 5 runs (16 atoms, 462 k-points, spin-polarised): from 70 s (bands at 78 k-points) to 3.3 min (bands at 462 k-points) on 16 vCPUs (AMD EPYC), summing to 11 min.", "BoltzTraP2, band interpolation and Boltzmann transport, 3 runs (16 atoms, 26 bands): from 6 s (78 irreducible k-points) to 7 s (198 irreducible k-points) on 4 vCPUs (AMD EPYC), summing to 19 s.", "Together these used 2.9 vCPU-hours."]}}